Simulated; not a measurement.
{"formula": "BaAg2TiO4", "space_group": "I222", "property": "band gap", "method": {"name": "HSE06, without phonons or spin–orbit coupling, but for the values that name the coupling", "program": "dft", "known_error": "In our tests on 25 oxides of early transition metals to which it gave 2 to 4 eV, HSE06 missed the measured gap, mostly an edge of absorption, by 0.4 eV on average, and was usually too wide."}, "notes": ["Coordinates of k are in the reciprocal axes of the conventional cell."], "values": {"band_gap_eV": 2.03, "gap_type": "indirect", "valence_top_at": "zone-boundary point k = (0, 0, 1)", "conduction_bottom_at": "Γ", "least_direct_gap_eV": 3.29, "least_direct_gap_at": "zone-boundary point k = (0, 0, 1)", "band_gap_with_spin_orbit_eV": 2.02}, "structure": {"cell": {"a": 5.828, "b": 6.063, "c": 7.119}, "sites": [["Ag", "4i", 0, 0, 0.2917], ["Ba", "2b", 0.5, 0, 0], ["Ti", "2d", 0, 0.5, 0], ["O", "8k", 0.1741, 0.3237, 0.1534]], "relaxed_in": "r²SCAN", "starting_structure": "a calculated one from the Alexandria database"}, "ground_state": {"method": "r²SCAN", "program": "dft", "energy_above_hull_meV_per_atom": 102, "band_gap_eV": 1.14, "magnetic_order": "none"}, "notes_on_the_results": {"notes": ["The gap with spin–orbit coupling is HSE06's, less the 0.01 eV that the coupling takes from the gap in r²SCAN on this structure."]}, "run_times": {"this_property": ["HSE06 single point with band energies (8 atoms, 5×5×5 k-mesh, bands at 2 k-points): 44 s on 16 vCPUs (AMD EPYC).", "r²SCAN+SOC single point with band energies (8 atoms, 4×4×4 k-mesh, with a search for the band edges): 50 s on 16 vCPUs (AMD EPYC).", "Together these used 25 vCPU-minutes.", "Of these, the runs added for a study of the band edges with spin–orbit coupling used 13 vCPU-minutes."]}}